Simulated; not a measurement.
{"title": "On NiF₂(110), one Ni atom takes 2 H in exchange for the surface's halide", "sort": "ligand exchange", "process": "A model of a step in thermal atomic layer etching. Materials and reagents are varied systematically, so this pair needn't be a known or workable etch.", "surface": "NiF₂(110). The reacting atom is one of the top Ni atoms, chosen for its low coordination. It starts with 5 F as neighbours, of which no F is terminal.", "notation": "Each energy is that of its equation's right side less the left, so it's negative where energy is released. What isn't in square brackets is a gas.", "series": [{"series": "On fluorides and fluorinated surfaces, a metal atom takes 2 H in exchange for the surface's halide", "what_changes": "the surface", "here": "NiF₂(110)"}, {"series": "On the (110) face of a rutile difluoride, a metal atom takes 2 H in exchange for the surface's halide", "what_changes": "the compound", "here": "NiF₂"}, {"series": "On NiF₂(110), one Ni atom takes 2 of an anionic ligand in exchange for the surface's halide", "what_changes": "the ligand", "here": "H"}, {"series": "On NiF₂(110), one Ni atom takes one H after another", "what_changes": "their number", "here": 2}, {"series": "On fluorides and fluorinated surfaces, a metal atom takes as many H as its valence", "what_changes": "the surface", "here": "NiF₂(110)"}], "method": {"slab": "The slab was cut from the crystal, at r²SCAN+rVV10's lattice, as a stoichiometric and nonpolar one whose ending the learned potential PET-MAD chose. Both its sides were relaxed in r²SCAN+rVV10 before its lowest atoms were held. Its ions start in high spin, in an antiferromagnetic order. The searches for lower electronic states keep that order, and no Hubbard U is used. For this record DFT relaxed all but the 30 held atoms of the slab's 108 (Ni₃₆F₇₂), in a periodic cell of 11.26 by 11.26 Å at 109° (1.20 nm²) that is 30 Å high.", "dft": "Plane-wave PAW DFT in our DFT code, with a cutoff of 570 eV (around which the plane waves fade out), the Γ point alone, Gaussian smearing of 0.02 eV and a dipole correction. Each gas is one molecule in a box, at the same cutoff. Structures were converged on r²SCAN+rVV10's own forces, to 0.03 eV/Å unless a doubt says otherwise, by our optimiser, in which a learned potential only chooses the next point. Each energy is then a single point with a search for lower electronic states, magnetic ones included. The values in HSE06-D3(BJ), rev-vdW-DF2, RPBE and ωB97M-V are such single points on r²SCAN+rVV10's structures, and not those methods' own minima or saddles. RPBE has no dispersion term, so can put a state that dispersion binds, as it does a large adsorbed molecule, far too high. The values on a finer k-mesh are single points on the same structures.", "search": "Each changed surface was searched with the potential PET-MAD-S 1.6, learned from r²SCAN without spin, with D3(BJ) added, in 288 to 576 relaxations from random starts, short hot dynamics, ligands placed anew and hops of anions. That potential was shown Mg in place of Ni, and Zn for the reacting atom, and in a second search Ni itself there, for low spin. The lowest forms were then annealed and ranked again by a second learned potential, for further starts. Only forms in which every ligand is whole and bonded to the reacting atom, and no other metal atom has moved by over 1.6 Å, were counted. Those counts include a deeper search, from new starts and with more moves of anions, for the surface with 2 H on its Ni atom and 2 F fewer and the surface without its Ni atom and 2 F. The vacancy was also searched without the limit on moves. More starts were then made from these states' forms and their relatives' (with other ligands, or more or fewer, on this slab or a like one), and most were first relaxed and ranked with a second learned potential. Such a start led DFT to the given form of [the surface without its Ni atom and 2 F]. This record's counts and times leave out that ranking, and the starts that weren't kept. Molecules' shapes and spins were searched with the learned potential OrbMol-v2. DFT relaxed the lowest one or few of each, and its own lowest is given. A lower form may exist.", "crystal": "The bulk crystal is NiF₂ in the space group P4_2/mnm, relaxed in r²SCAN+rVV10, with a 5×5×7 mesh of k-points. It starts as an antiferromagnet, and its largest moment in μB ends at 1.8 in HSE06-D3(BJ), 1.6 in RPBE, 1.6 in rev-vdW-DF2, 1.7 in r²SCAN+rVV10 and 1.8 in ωB97M-V."}, "known_errors": ["This sort missed our check against the temperatures at which chlorosilanes and TiCl₄ begin to etch fluoride powders, which tests only an order. Over 17 cases, the energy of an atom's whole removal from one flat face in r²SCAN+rVV10 put 28 of 38 like pairs (74%) in the measured order, where the mark was 75% and chance gives 50%. Those cases rest on seven slabs, and no other ligand or sort of surface was tested.", "A search with twice the effort and another seed led DFT to a form of one of the changed surfaces over 0.1 eV lower in 11 of 46 repeated cases (by up to 1.33 eV). Those repeats were made without any deeper search. On halides, slabs with 1.5 to 2.1 times the atoms changed 12 cases' energies by 0.076 eV on average (2.1% of their mean size), and by at most 0.22. VASP, on the same structures and where it found the same total moments, changed 26 cases' energies by 0.035 eV on average (1.3% of their mean size), and by at most 0.18. A finer k-mesh changed 24 cases' energies by 0.007 eV on average (0.2% of their mean size), and by at most 0.08.", "With two or more ligands on the atom, one search alone can miss a far lower form. ", "Molecules and crystals passed our check of the changes between like cases, against measured or tabulated enthalpies, which include the vibrations that these energies lack. r²SCAN+rVV10's mean errors, with their shares of the enthalpies' mean size, were 0.17 eV (5%) for 19 sublimations of halides, 0.10 eV (9%) for 13 gaseous dimers and adducts, 0.31 eV (33%) for 9 gas reactions that each exchange two to four F for Cl (half of it from InF₃ alone) and 0.33 eV (35%) for 4 reactions that form gaseous acetylacetonates. In the first two groups its values mostly lie above the enthalpies. On r²SCAN+rVV10's structures the four shares were 4, 8, 50 and 52% in HSE06-D3(BJ); 11, 10, 39 and 46% in rev-vdW-DF2; 43, 42, 41 and 53% in RPBE; 4, 5, 35 and 24% in ωB97M-V.", "Energies are electronic ones, extrapolated to no smearing, with no zero-point, thermal or entropy terms and no spin–orbit coupling. They hold for this slab and coverage, and the slab's size wasn't varied for this case.", "These are differences between minima. No barrier was calculated, nor any decomposition of the ligands, and each gas is the one written molecule, though some would condense or form larger ones."], "values": [{"quantity": "energy to take up the last ligand from its acid", "definition": "[the surface with 1 H on its Ni atom and 1 F fewer] + H₂ → [the surface with 2 H on its Ni atom and 2 F fewer] + HF", "eV": {"r²SCAN+rVV10": 1.36, "HSE06-D3(BJ)": 1.1, "rev-vdW-DF2": 0.81, "RPBE": 0.5, "ωB97M-V": 1.34, "r²SCAN+rVV10 on a finer k-mesh": 1.37}, "agreement": "The 4 methods with dispersion agree on the sign, and span 0.55 eV, or 40% of r²SCAN+rVV10's value. RPBE, without dispersion, has the same sign as r²SCAN+rVV10."}, {"quantity": "energy for the atom to leave with its ligands", "definition": "[the surface with 2 H on its Ni atom and 2 F fewer] → [the surface without its Ni atom and 2 F] + NiH₂", "eV": {"r²SCAN+rVV10": 4.96, "HSE06-D3(BJ)": 4.61, "rev-vdW-DF2": 4.53, "RPBE": 3.44, "ωB97M-V": 4.68, "r²SCAN+rVV10 on a finer k-mesh": 4.95}, "agreement": "The 4 methods with dispersion agree on the sign, and span 0.43 eV, or 9% of r²SCAN+rVV10's value. RPBE, without dispersion, has the same sign as r²SCAN+rVV10."}, {"quantity": "energy for the atom to leave as its plain halide", "definition": "[the starting surface] → [the surface without its Ni atom and 2 F] + NiF₂", "eV": {"r²SCAN+rVV10": 5.49, "HSE06-D3(BJ)": 5.05, "rev-vdW-DF2": 3.97, "RPBE": 2.62, "ωB97M-V": 5.47, "r²SCAN+rVV10 on a finer k-mesh": 5.49}, "agreement": "The 4 methods with dispersion agree on the sign, and span 1.52 eV, or 28% of r²SCAN+rVV10's value. RPBE, without dispersion, has the same sign as r²SCAN+rVV10."}, {"quantity": "energy of the whole removal from this site", "definition": "[the starting surface] + 2 H₂ → [the surface without its Ni atom and 2 F] + NiH₂ + 2 HF", "eV": {"r²SCAN+rVV10": 7.45, "HSE06-D3(BJ)": 6.72, "rev-vdW-DF2": 5.88, "RPBE": 4.37, "ωB97M-V": 7.22, "r²SCAN+rVV10 on a finer k-mesh": 7.45}, "agreement": "The 4 methods with dispersion agree on the sign, and span 1.57 eV, or 21% of r²SCAN+rVV10's value. RPBE, without dispersion, has the same sign as r²SCAN+rVV10."}, {"quantity": "energy of the vacancy's healing", "definition": "[the surface without its Ni atom and 2 F] → [the surface without its Ni atom and 2 F, with its other metal atoms free to change sites]", "eV": {"HSE06-D3(BJ)": -0.96, "rev-vdW-DF2": -0.67, "RPBE": -0.61, "ωB97M-V": -1.03}}, {"quantity": "energy of the whole removal from the bulk crystal", "definition": "[one Ni atom's share of the bulk crystal] + 2 H₂ → NiH₂ + 2 HF", "eV": {"r²SCAN+rVV10": 5.49, "HSE06-D3(BJ)": 4.9, "rev-vdW-DF2": 4.36, "RPBE": 3.28, "ωB97M-V": 5.23}, "agreement": "The 4 methods with dispersion agree on the sign, and span 1.13 eV, or 21% of r²SCAN+rVV10's value. RPBE, without dispersion, has the same sign as r²SCAN+rVV10."}, {"quantity": "energy to take up the last ligand from another reagent", "definition": "[the surface with 1 H on its Ni atom and 1 F fewer] + SiH₄ → [the surface with 2 H on its Ni atom and 2 F fewer] + SiH₃F", "eV": {"r²SCAN+rVV10": 0.2, "HSE06-D3(BJ)": 0.11, "rev-vdW-DF2": -0.29, "RPBE": -0.48, "ωB97M-V": 0.23, "r²SCAN+rVV10 on a finer k-mesh": 0.21}, "agreement": "The 4 methods with dispersion disagree on the sign, and span 0.52 eV, at least twice the size of r²SCAN+rVV10's value. RPBE, without dispersion, has the opposite sign to r²SCAN+rVV10."}, {"quantity": "energy of the whole removal from this site by that reagent", "definition": "[the starting surface] + 2 SiH₄ → [the surface without its Ni atom and 2 F] + NiH₂ + 2 SiH₃F", "eV": {"r²SCAN+rVV10": 5.14, "HSE06-D3(BJ)": 4.72, "rev-vdW-DF2": 3.68, "RPBE": 2.42, "ωB97M-V": 5.02, "r²SCAN+rVV10 on a finer k-mesh": 5.14}, "agreement": "The 4 methods with dispersion agree on the sign, and span 1.46 eV, or 28% of r²SCAN+rVV10's value. RPBE, without dispersion, has the same sign as r²SCAN+rVV10."}], "notes": ["With 1 H, 1 H lies under the surface, and no way there was calculated. So that state's energy isn't that of binding on top.", "With 2 H, 1 H lies under the surface, and no way there was calculated. So that state's energy isn't that of binding on top.", "For NiH₂, a form whose total moment is 2 μB smaller lies only 0.07 eV higher in r²SCAN+rVV10. The other methods didn't calculate it.", "In rev-vdW-DF2 a slab has next to no gap where r²SCAN+rVV10 gives it one, so those values are less sure.", "The energies of leaving and removal are to the vacancy at the atom's own site. Adding the energy of healing gives them once its neighbours have moved.", "HSE06-D3(BJ)'s values are less sure, since the program warned of the surface with 1 H on its Ni atom and 1 F fewer, the surface with 2 H on its Ni atom and 2 F fewer and the surface without its Ni atom and 2 F (dispersion reference change).", "D3's coefficients for Ni switch near these structures, by a step of about 0.05 eV for each such atom, so HSE06-D3(BJ)'s values, and any that build on them, are less sure."], "states": {"about": "All of these are r²SCAN+rVV10's, unless a key names another method. An atom's number is its place in the cell, and a bonded neighbour is any atom within about 1.3 times the sum of the covalent radii. Atoms' moments are Hirshfeld's. A slab's gap and edges are those of the whole thin slab at its k-points, surface states and underside included, so they aren't the material's own. Where a molecule has no bound empty level, its LUMO is a state of its box. The dipole is the whole cell's, and is positive where its positive end is on top. Numbers differ from state to state. Positions are those of the reacting atom, its ligands and their bonded neighbours, or of the atoms around a vacancy, with the vacuum along +z.", "each": [{"state": "the starting surface", "formula": "Ni₃₆F₇₂", "bonded_neighbours_Å": {"Ni36": "F79 1.94, F92 1.97, F89 1.97, F96 1.97, F82 1.97"}, "bonds_that_tie_it_to_the_surface_Å": {"Ni36": [1.94, 1.97, 1.97, 1.97, 1.97]}, "bader_charges_e": {"Ni36": 1.47}, "moments_muB": {"cell": 0.0, "Ni36": 1.75, "sizes on the other Ni": "1.72 to 1.75"}, "gap_eV": {"r²SCAN+rVV10": 1.68, "HSE06-D3(BJ)": 4.32}, "band_edges_from_the_vacuum_eV": {"r²SCAN+rVV10": {"highest_filled": -7.09, "lowest_empty": -5.41}, "HSE06-D3(BJ)": {"highest_filled": -8.61, "lowest_empty": -4.3}}, "dipole_e_Å": 0.01, "positions_Å": "Ni36 -0.57 4.46 13.76; F79 -0.59 4.43 11.82; F82 -2.53 4.34 13.92; F89 1.39 4.58 13.86; F92 -1.09 6.36 13.86; F96 -0.04 2.57 13.92"}, {"state": "the surface with 1 H on its Ni atom and 1 F fewer", "formula": "Ni₃₆HF₇₁", "other_starts_relaxed_by_dft_lie_higher_by_eV": [1.2, 1.22, 1.35, 1.83], "bonded_neighbours_Å": {"Ni36": "H108 1.66, F91 1.98, F88 1.98, F95 1.98, F81 1.98"}, "bonds_that_tie_it_to_the_surface_Å": {"Ni36": [1.98, 1.98, 1.98, 1.98]}, "ligands'_bonds_to_metal_atoms_Å": ["H: H108–Ni36 1.66"], "rise_from_its_starting_place_Å": -0.38, "bader_charges_e": {"Ni36": 1.3, "H108": -0.41}, "moments_muB": {"cell": 0.0, "Ni36": 1.61, "sizes on the other Ni": "1.66 to 1.75"}, "gap_eV": {"r²SCAN+rVV10": 1.56, "HSE06-D3(BJ)": 4.12}, "dipole_e_Å": -0.07}, {"state": "the surface with 2 H on its Ni atom and 2 F fewer", "formula": "Ni₃₆H₂F₇₀", "other_starts_relaxed_by_dft_lie_higher_by_eV": [0.01, 0.35, 1.02, 1.15, 1.16, 1.25], "bonded_neighbours_Å": {"Ni36": "H107 1.67, F88 1.96, F81 1.99, F91 2.03"}, "bonds_that_tie_it_to_the_surface_Å": {"Ni36": [1.96, 1.99, 2.03]}, "ligands'_bonds_to_metal_atoms_Å": ["H: H107–Ni16 1.82, H107–Ni36 1.67", "H: H108–Ni35 1.80, H108–Ni36 1.83"], "rise_from_its_starting_place_Å": -0.35, "bader_charges_e": {"Ni36": 1.19, "H107": -0.41, "H108": -0.44, "sum over the ligands": -0.85}, "moments_muB": {"cell": 0.0, "Ni36": 1.57, "sizes on the other Ni": "1.66 to 1.76"}, "gap_eV": {"r²SCAN+rVV10": 1.41, "HSE06-D3(BJ)": 3.91}, "band_edges_from_the_vacuum_eV": {"r²SCAN+rVV10": {"highest_filled": -7.17, "lowest_empty": -5.75}, "HSE06-D3(BJ)": {"highest_filled": -8.69, "lowest_empty": -4.78}}, "dipole_e_Å": -0.06, "positions_Å": "Ni16 0.59 3.61 10.59; Ni35 1.74 2.67 13.72; Ni36 -0.54 4.33 13.42; F81 -2.51 4.30 13.74; F88 1.37 4.59 13.77; F91 -1.04 6.27 13.73; H107 -0.57 4.39 11.75; H108 -0.05 2.59 13.70"}, {"state": "H₂", "formula": "H₂", "bonded_neighbours_Å": {"H1": "H2 0.74"}, "bader_charges_e": {"H1": 0.0, "H2": 0.0}}, {"state": "HF", "formula": "HF", "bonded_neighbours_Å": {"H1": "F2 0.92"}, "bader_charges_e": {"H1": 0.72, "F2": -0.72}}, {"state": "the surface without its Ni atom and 2 F", "formula": "Ni₃₅F₇₀", "other_starts_relaxed_by_dft_lie_higher_by_eV": [0.14, 0.14, 0.57], "bonded_neighbours_Å": {"F78": "Ni16 1.91, Ni18 1.91", "F91": "Ni27 1.89, Ni30 1.90", "F88": "Ni25 1.89, Ni35 1.90", "F81": "Ni21 1.89, Ni30 1.90", "F95": "Ni19 1.89, Ni35 1.90", "Ni27": "F91 1.89, F98 1.91, F92 1.96, F89 2.01, F90 2.06", "Ni25": "F88 1.89, F97 1.91, F86 1.96, F89 2.01, F87 2.06", "Ni21": "F81 1.89, F96 1.91, F83 1.96, F80 2.01, F82 2.06"}, "moments_muB": {"cell": -2.0, "sizes on the other Ni": "1.72 to 1.76"}, "gap_eV": {"r²SCAN+rVV10": 1.38, "HSE06-D3(BJ)": 4.0}, "dipole_e_Å": 0.45, "positions_Å": "Ni21 -3.81 2.78 13.78; Ni25 2.66 6.13 13.78; Ni27 -0.04 8.06 13.78; F78 -0.59 4.43 11.79; F81 -2.70 4.29 13.97; F88 1.55 4.61 13.94; F91 -1.11 6.51 13.94; F95 -0.04 2.39 13.97"}, {"state": "NiH₂", "formula": "NiH₂", "other_starts_relaxed_by_dft_lie_higher_by_eV": [0.07], "bonded_neighbours_Å": {"Ni1": "H3 1.52, H2 1.52"}, "bader_charges_e": {"Ni1": 0.62, "H2": -0.31, "H3": -0.31}, "moments_muB": {"molecule": 2.0, "Ni1": 1.77, "H2": 0.11, "H3": 0.11}, "homo_lumo_gap_eV": {"r²SCAN+rVV10": 1.57, "HSE06-D3(BJ)": 3.4}, "positions_Å": "Ni1 8.17 7.56 7.82; H2 9.34 8.44 8.19; H3 6.67 7.72 7.99"}, {"state": "NiF₂", "formula": "NiF₂", "bonded_neighbours_Å": {"Ni1": "F3 1.70, F2 1.70"}, "bader_charges_e": {"Ni1": 1.26, "F3": -0.63}, "moments_muB": {"molecule": 2.0, "Ni1": 1.64, "F2": 0.18, "F3": 0.18}}, {"state": "the surface without its Ni atom and 2 F, with its other metal atoms free to change sites", "formula": "Ni₃₅F₇₀", "other_starts_relaxed_by_dft_lie_higher_by_eV": [0.0], "bonded_neighbours_Å": {"Ni27": "F91 1.92, F78 1.94, F81 1.98, F99 1.99, F97 2.00", "F78": "Ni27 1.94, Ni16 2.00, Ni18 2.00", "F91": "Ni27 1.92, Ni30 1.92", "F81": "Ni30 1.97, Ni27 1.98, Ni21 2.00", "Ni35": "F74 1.94, F85 1.96, F99 1.96, F93 1.99, F97 1.99", "Ni19": "F95 1.92, F98 1.96, F80 2.02, F94 2.04, F64 2.05, F99 2.05", "Ni25": "F89 1.89, F88 1.92, F86 1.97, F87 2.02, F97 2.03", "F88": "Ni25 1.92, Ni23 1.96"}, "moments_muB": {"cell": -2.0, "sizes on the other Ni": "1.72 to 1.77"}, "gap_eV": {"r²SCAN+rVV10": 1.51, "HSE06-D3(BJ)": 4.19}, "dipole_e_Å": 0.5}, {"state": "SiH₄", "formula": "SiH₄", "bonded_neighbours_Å": {"Si1": "H2 1.48, H4 1.48, H3 1.48, H5 1.48"}, "bader_charges_e": {"Si1": 2.77, "H5": -0.69}}, {"state": "SiH₃F", "formula": "SiH₃F", "bonded_neighbours_Å": {"Si1": "H3 1.48, H2 1.48, H4 1.48, F5 1.60"}, "bader_charges_e": {"Si1": 2.96, "H4": -0.7, "F5": -0.87}}]}, "run_times": ["r²SCAN+rVV10 relaxation in our DFT code, with the learned potential PET-MAD choosing the steps, 21 runs (105 to 108 atoms): 235 to 1,495 s each on 16 vCPUs (AMD EPYC, AMD EPYC 9755, Intel Xeon).", "r²SCAN+rVV10 single point in our DFT code, with a search for lower electronic states, 26 runs (105 to 108 atoms): 165 to 867 s each on 16 vCPUs (AMD EPYC, AMD EPYC 9755, Intel Xeon, Intel Xeon 6975P-C, Intel Xeon Platinum 8259CL).", "search for low forms with the learned potential PET-MAD and D3(BJ), 10 runs (105 to 108 atoms): 739 to 3,221 s each on 16 vCPUs (AMD EPYC, Intel Xeon).", "rev-vdW-DF2 single point in our DFT code, with a search for lower electronic states, 5 runs (105 to 108 atoms): 124 to 186 s each on 16 vCPUs (AMD EPYC, AMD EPYC 9755, Intel Xeon, Intel Xeon 6975P-C).", "RPBE single point in our DFT code, with a search for lower electronic states, 5 runs (105 to 108 atoms): 66 to 189 s each on 16 vCPUs (AMD EPYC 9755, AMD EPYC 9R45, Intel Xeon).", "HSE06-D3(BJ) single point in our DFT code, with a search for lower electronic states, 2 runs (105 to 108 atoms): 355 to 1,352 s each on 16 vCPUs (AMD EPYC, Intel Xeon).", "ωB97M-V single point in our DFT code, with a search for lower electronic states, 2 runs (105 to 108 atoms): 1,122 to 6,798 s each on 16 vCPUs (AMD EPYC, Intel Xeon).", "anneals by molecular dynamics, and relaxations with a learned potential, and not DFT, 4 runs (105 to 108 atoms): 100 to 145 s each on one shared H100.", "HSE06-D3(BJ) single point in our DFT code, with a search for lower electronic states, 3 runs (105 to 108 atoms): 24 to 28 s each on one H100.", "ωB97M-V single point in our DFT code, with a search for lower electronic states, 3 runs (105 to 108 atoms): 47 to 56 s each on one H100.", "search for a molecule's low forms with the learned potential OrbMol-v2, 6 runs (2 to 5 atoms): 13 to 18 s each on 8 vCPUs (AMD EPYC).", "r²SCAN+rVV10 relaxation of a molecule in our DFT code, with the learned potential OrbMol-v2 choosing the steps, 7 runs (2 to 5 atoms): 10 to 135 s each on 16 vCPUs (AMD EPYC, Intel Xeon).", "r²SCAN+rVV10 single point of a molecule in our DFT code, with a search for lower electronic states, 13 runs (2 to 5 atoms): 27 to 309 s each on 8 vCPUs (AMD EPYC, AMD EPYC 9755, Intel Xeon).", "rev-vdW-DF2 single point of a molecule in our DFT code, with a search for lower electronic states, 6 runs (2 to 5 atoms): 16 to 104 s each on 8 vCPUs (AMD EPYC, AMD EPYC 9755).", "RPBE single point of a molecule in our DFT code, with a search for lower electronic states, 6 runs (2 to 5 atoms): 8 to 69 s each on 8 vCPUs (AMD EPYC, Intel Xeon).", "HSE06-D3(BJ) single point of a molecule in our DFT code, with a search for lower electronic states, 5 runs (2 to 5 atoms): 19 to 158 s each on 8 vCPUs (AMD EPYC, Intel Xeon).", "ωB97M-V single point of a molecule in our DFT code, with a search for lower electronic states, 4 runs (2 to 5 atoms): 66 to 215 s each on 8 vCPUs (AMD EPYC).", "a run of our DFT code that needed more memory (3 atoms): 395 s on 8 vCPUs (Intel Xeon).", "ωB97M-V single point of a molecule in our DFT code, with a search for lower electronic states (3 atoms): 258 s on 16 vCPUs (Intel Xeon).", "HSE06-D3(BJ) single point of a molecule in our DFT code, with a search for lower electronic states (3 atoms): 16 s on one H200.", "ωB97M-V single point of a molecule in our DFT code, with a search for lower electronic states (3 atoms): 18 s on one H200.", "r²SCAN+rVV10 single point of the bulk crystal in our DFT code, with a search for lower electronic states (6 atoms): 13 s on 16 vCPUs (Intel Xeon).", "rev-vdW-DF2 single point of the bulk crystal in our DFT code, with a search for lower electronic states (6 atoms): 5 s on 16 vCPUs (AMD EPYC).", "RPBE single point of the bulk crystal in our DFT code, with a search for lower electronic states (6 atoms): 11 s on 16 vCPUs (AMD EPYC).", "HSE06-D3(BJ) single point of the bulk crystal in our DFT code, with a search for lower electronic states (6 atoms): 12 s on one H100.", "ωB97M-V single point of the bulk crystal in our DFT code, with a search for lower electronic states (6 atoms): 13 s on one H100."]}